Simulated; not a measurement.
{"formula": "Tl3Cu3Ta2S8", "space_group": "C2", "property": "large polarons", "method": {"name": "r²SCAN+rVV10, by Fröhlich's model and Feynman's solution of it, from the band masses, the Born charges and the vibrations at Γ, with the response to a field in r²SCAN", "program": "dft", "known_error": "In our tests on six simple semiconductors and halides, the electrons' coupling lay within 20% of the value that follows from measurements in five (listed by Devreese, arXiv:cond-mat/0004497) and was half of it in CuCl (whose measured phonon we took from memory), and holes, edges of d or f bands and compounds of Pb, Bi or Po weren't tested."}, "notes": ["Spin–orbit coupling is left out. Where an edge is made of the levels of Tl or Ta, other than s levels, it can change that carrier's mass severalfold, and the other values change with the mass.", "Masses are in electron masses, at the polar phonons' energy from each band edge, and α is the Fröhlich coupling. The model leaves out short-range forces, which can trap a carrier whatever its α.", "Here k is in the reciprocal vectors of the cell that is given.", "The remaining notes are on the crystal's structure and ground state.", "r²SCAN+rVV10 puts Cu's and Ag's filled d levels too high, so such a compound's gap is typically 0.6 to 1.1 eV too narrow, and can close.", "With spin–orbit coupling a gap in r²SCAN+rVV10 is usually too narrow, so it needn't be nearer the real one than the gap without."], "caution": "Some of these results are doubtful; see the notes after them.", "values": {"electron_frohlich_coupling": null, "electron_polaron_binding_meV": null, "electron_polaron_mass_m_e": null, "hole_frohlich_coupling": null, "hole_polaron_binding_meV": null, "hole_polaron_mass_m_e": null, "mean_longitudinal_polar_phonon_meV": null}, "structure": {"cell": {"a": 19.234, "b": 5.514, "c": 7.237, "beta": 96.31}, "sites": [["Tl", "2a", 0, 0, 0], ["Tl", "4c", 0.1785, 0.5091, 0.2071], ["Cu", "2b", 0, 0.747, 0.5], ["Cu", "4c", 0.1263, 0.2452, 0.6808], ["Ta", "4c", 0.1317, 0.7449, 0.6911], ["S", "4c", 0.0383, 0.5094, 0.7564], ["S", "4c", 0.0945, 0.9798, 0.436], ["S", "4c", 0.1663, 1.0016, 0.9319], ["S", "4c", 0.2191, 0.4918, 0.6293]], "relaxed_in": "r²SCAN+rVV10", "starting_structure": "a calculated one from the Materials Project"}, "ground_state": {"method": "r²SCAN+rVV10", "program": "dft", "energy_above_hull_meV_per_atom": 0, "magnetic_order": "none"}, "notes_on_the_results": {"notes": ["A polar vibration is so soft that the coupling depends on small errors in the forces. The lowest polar one lies at 23 cm⁻¹, and its kinetic energy is 95% Tl. Adding (2.5 meV)² to the square of each vibration's energy changes the coupling by more than our limit of 8%.", "ε∞ is 6.42 and ε₀ is 16.3, and 1/ε∞ − 1/ε₀, as a mean over directions, is 0.0943. The longitudinal polar modes that screen most lie between 6 and 52 meV. One mean stands for them only roughly. Of all this, only ε∞ counts as a value.", "Electrons, at Γ: the conductivity mass is 0.75, and α uses ⟨√m⟩² = 0.81. Summed over the polar modes, α is 3.24, and with a mean phonon of 11 meV the length √(ħ/2mω) is 21.1 Å. The polaron is bound by 35.9 meV, and its mass is 1.7. With the band's anisotropy, the coupling is taken to add to the polaron's mass as α = 3.63 would in a round band. By direction and band, the masses run from about 0.42 to 1.5 or more, so one mass stands for them only roughly. Another valley at the zone-boundary point k = (0, 0, 0.5), 0.14 eV further from the gap, is left out. None of these numbers for the electrons counts as a value, since they rest on that soft vibration.", "Holes, at the zone-boundary point k = (0.5, 0.5, 0): the conductivity mass is 1.3, and α uses ⟨√m⟩² = 1.4. Summed over the polar modes, α is 4.25, and with a mean phonon of 11 meV the length √(ħ/2mω) is 16.0 Å. The polaron is bound by 48.6 meV, and its mass is 4.2. By direction and band, the masses run from about 0.85 to 2.6 or more, so one mass stands for them only roughly. None of these numbers for the holes counts as a value, since they rest on that soft vibration."]}, "run_times": {"this_property": ["r²SCAN+rVV10 finite-difference Γ-point phonons with their ground state (16 atoms, 48 k-points): 3.0 min on 16 vCPUs (AMD EPYC).", "r²SCAN DFPT permittivity and Born charges with their ground state (16 atoms, 48 k-points, further k-points of its own for the field's response): 37 s on 16 vCPUs (AMD EPYC).", "r²SCAN+rVV10 single point with band energies, 2 runs (16 atoms, 30 k-points): 29 s (bands at 105 k-points) and 42 s (bands at 189 k-points) on 16 vCPUs (AMD EPYC).", "r²SCAN+rVV10 single point with band energies, 3 runs (16 atoms, 30 k-points, bands at 5 k-points): 18 s each on 4 vCPUs (AMD EPYC), summing to 54 s.", "Together these used 80 vCPU-minutes."]}}